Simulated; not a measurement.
{"formula": "K2InPuCl6", "space_group": "P2_1/c", "property": "electric field gradients and quadrupole couplings", "method": {"name": "r²SCAN+U (U = 1 eV on Pu)", "program": "dft", "known_error": "In our tests on 74 crystals, none a known magnet or with a U, 83 quadrupole couplings lay typically 10% from the measured ones, but small ones can be far off, and in four salts with nearly degenerate d orbitals Fe's Mössbauer splittings were mostly 1.6 to 3 times too large."}, "notes": ["The gradients are for atoms at rest. Vzz is the tensor's principal value of largest size. A coupling is the size of eQVzz/h, for the isotope's tabulated quadrupole moment Q (Stone, IAEA, INDC(NDS)-0833, 2021). A site's number counts its element's sites in the structure's order.", "Spin–orbit coupling is left out, which can move the gradients at and beside In and Pu. In our tests it moved some heavy elements' by next to nothing, and Bi's in Bi₂Se₃ by over half.", "The gradients are those of the magnetic state, whose order, uneven filling of the orbitals or slight distortion can give a site a gradient or an asymmetry that the structure's symmetry forbids. Where it makes a site's atoms differ, the largest is given. An NQR line leaves out the hyperfine field of that order, which would split it.", "The remaining notes are on the crystal's structure and ground state.", "With spin–orbit coupling a gap in r²SCAN+U is usually too narrow, so it needn't be nearer the real one than the gap without.", "r²SCAN+U can choose the wrong magnetic order, or give one to a crystal that really has none."], "caution": "The crystal's structure or ground state is in some doubt; see the notes after the results.", "values": {"sites": {"K": {"Vzz_1e21_V_per_m2": 1.1, "asymmetry": 0.67, "isotope": "39K", "quadrupole_coupling_size_MHz": 1.61, "highest_NQR_line_MHz": 0.864}, "In": {"Vzz_1e21_V_per_m2": -1.68, "asymmetry": 0.62, "isotope": "115In", "quadrupole_coupling_size_MHz": 31.3, "highest_NQR_line_MHz": 5.05}, "Pu": {"Vzz_1e21_V_per_m2": null}, "Cl1": {"Vzz_1e21_V_per_m2": 3.84, "asymmetry": 0.26, "Vzz_axis": "at 14° to its shortest bond (to Pu)", "isotope": "35Cl", "quadrupole_coupling_size_MHz": 7.58, "highest_NQR_line_MHz": 3.83}, "Cl2": {"Vzz_1e21_V_per_m2": 3.39, "asymmetry": 0.27, "Vzz_axis": "towards a neighbouring Pu", "isotope": "35Cl", "quadrupole_coupling_size_MHz": 6.69, "highest_NQR_line_MHz": 3.38}, "Cl3": {"Vzz_1e21_V_per_m2": 3.4, "asymmetry": 0.52, "Vzz_axis": "at 15° to its shortest bond (to Pu)", "isotope": "35Cl", "quadrupole_coupling_size_MHz": 6.72, "highest_NQR_line_MHz": 3.51}}}, "structure": {"cell": {"a": 7.485, "b": 8.111, "c": 12.585, "beta": 122.27}, "sites": [["K", "4e", 0.2036, 0.0801, 0.7369], ["In", "2a", 0, 0, 0], ["Pu", "2d", 0.5, 0, 0.5], ["Cl", "4e", 0.1496, 0.1721, 0.4469], ["Cl", "4e", 0.2491, 0.7215, 0.4134], ["Cl", "4e", 0.4129, 0.0727, 0.2656]], "relaxed_in": "r²SCAN+U (U = 1 eV on Pu)", "starting_structure": "a calculated one from the Alexandria database"}, "ground_state": {"method": "r²SCAN+U", "program": "dft", "energy_above_hull_meV_per_atom": 44, "magnetic_order": "ferromagnetic", "kind_of_order_is_decided_in_this_method": false}, "notes_on_the_results": {"notes": ["In 10²¹ V/m², Vzz comes out as +10.1 (asymmetry 0.16) at Pu. That isn't given as a value, since the f shell may be partly filled, and this calculation can't be relied on for which of its orbitals are filled.", "By Löwdin's projections, Cl1's p orbital along the axis of Vzz holds 1.77 electrons, and the two across it 1.88 each on average; Cl2's p orbital along the axis of Vzz holds 1.79 electrons, and the two across it 1.88 each on average; Cl3's p orbital along the axis of Vzz holds 1.78 electrons, and the two across it 1.87 each on average. These counts move charge from anions to cations, so they compare only between sites with like neighbours, and to about 0.03 electron. In our tests an imbalance of under 0.2 electron followed the gradient poorly.", "The remaining notes are on the crystal's structure and ground state.", "The ground state's moments on plutonium are the spins alone, without the orbital moments that spin–orbit coupling brings. The real moments on plutonium, and their order, may be quite different, or they may vanish.", "The magnetic order is undecided, since the lowest states are too close to rank with confidence. The spins lie 7.5 Å or more apart and hardly couple, so they would be paramagnetic at all but the lowest temperatures.", "The gap depends on the order: in r²SCAN+U and on the same k-points, another state, with opposed spins and no net moment, has a gap that is 0.06 eV wider.", "The electrons with a U may settle in several states, and this is the lowest that a search found in this cell."]}, "run_times": {"this_property": ["r²SCAN+U single point with electric field gradients (20 atoms, 72 k-points, spin-polarised): 1.8 min on 16 vCPUs (Intel Xeon).", "r²SCAN+U single point (20 atoms, 72 k-points, spin-polarised): 95 s on 16 vCPUs (Intel Xeon).", "Together these used 54 vCPU-minutes."]}}